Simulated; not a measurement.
{"series": "MoCp(CO)2(NO)* → MoCp(CO)2* + NO* (Cp is cyclopentadienyl, C5H5) on Mo(321)", "what_changes": "the layer that covers the face", "about": "These values are gathered from the members' own records, and the series may have further members that aren't given here. A pair of members is compared in the methods that have both. The methods disagree on it if two put it in opposite orders, each by more than any stated margin, and it's otherwise too close to tell if one is within that margin. Signs are counted likewise. A percentage is null where the mean size is within the margin. Agreement between methods doesn't show that they're right.", "quantities": [{"quantity": "the top above the free molecule, in eV", "methods_and_checks": ["Plane-wave PAW DFT. rev-vdW-DF2 made the structures and vibrations, from starts that learned potentials proposed, and r²SCAN+rVV10, optB88-vdW and RPBE are single points on those structures. optB88-vdW is close kin to rev-vdW-DF2, so their agreement shows little. RPBE has no dispersion, so it binds large fragments too weakly, to the slab and to each other. A star marks what is adsorbed. Energies are electronic, with no zero-point energy unless they say so. PET-MAD ran with D3 dispersion. A covered cell keeps its whole layer, and no barrier to getting through that is counted. Against 15 barriers of small molecules on Ru, Rh, Ir and NiAl, derived from measurements (three are those of functionals that match molecular beams, one of them RPBE), the mean absolute error was 0.41 eV (46% of the mean size) in rev-vdW-DF2, 0.50 (55%) in r²SCAN+rVV10, 0.35 (39%) in optB88-vdW and 0.16 (18%) in RPBE. On average rev-vdW-DF2 put the 7 from the gas 0.56 eV (77%) too low, the 5 splittings on the surface 0.29 eV (31%) too low and the 3 recombinations 0.28 eV (22%) too high. In rev-vdW-DF2, 29 differences between them of over 0.2 eV (0.87 on average) were 58% off, and 86% had the right sign. So rev-vdW-DF2 missed our pass mark (0.2 eV and 25%, with differences under 50% off and 85% right in sign). RPBE met it. Trends between faces are barely tested. No measured case had a halogen, a precursor or a large ligand, or was on Mo or a silicide. That check is of clean faces. Among spectators only two values were checked, water's binding among O on Ru and CO's barrier to burning among O on Rh (with 0.44 of a layer, against the measured 0.5), and the mean absolute error was 0.18 eV (20% of the mean size) in rev-vdW-DF2, 0.33 (37%) in r²SCAN+rVV10, 0.18 (21%) in optB88-vdW and 0.27 (30%) in RPBE. These are too few for a pass."], "members": [{"member": "none", "note": "On the lowest proposed path DFT couldn't converge this step's saddle, so the barrier is only an estimate, which may be too high or too low.", "rev-vdW-DF2": -5.73, "r²SCAN+rVV10": -6.43, "optB88-vdW": -5.46, "RPBE": -2.78}, {"member": "(Cp)*, 3 in the cell, or 1.8 a nm² (Cp is cyclopentadienyl, C5H5)", "note": "Its own record lists doubts.", "rev-vdW-DF2": -4.6, "r²SCAN+rVV10": -5.35, "optB88-vdW": -4.45, "RPBE": -1.14}, {"member": "CO*, 11 in the cell, or 6.6 a nm²", "note": "Its own record lists doubts. ", "rev-vdW-DF2": -4.13, "r²SCAN+rVV10": -4.55, "optB88-vdW": -4.03, "RPBE": -0.92}, {"member": "H*, 18 in the cell, or 10.8 a nm²", "note": "Its own record lists doubts.", "rev-vdW-DF2": -3.93, "r²SCAN+rVV10": -4.43, "optB88-vdW": -3.51, "RPBE": -0.55}, {"member": "NH*, 18 in the cell, or 10.8 a nm²", "note": "On the lowest proposed path DFT couldn't converge this step's saddle, so the barrier is only an estimate, which may be too high or too low. Its own record lists doubts.", "rev-vdW-DF2": -0.87, "r²SCAN+rVV10": -1.58, "optB88-vdW": -0.59, "RPBE": 2.43}, {"member": "O*, 18 in the cell, or 10.8 a nm²", "note": "Its own record lists doubts.", "rev-vdW-DF2": -2.4, "r²SCAN+rVV10": -2.94, "optB88-vdW": -2.22, "RPBE": 0.81}], "agreement": {"margin": 0.05, "all methods but RPBE": {"on_each_member's_sign": {"agree": 6, "disagree": 0}, "on_each_pair's_order": {"agree": 15, "disagree": 0}}, "all methods": {"on_each_member's_sign": {"agree": 4, "disagree": 2}, "on_each_pair's_order": {"agree": 15, "disagree": 0}}, "r²SCAN+rVV10 against rev-vdW-DF2": {"on_each_member's_sign": {"agree": 6, "disagree": 0}, "on_each_pair's_order": {"agree": 15, "disagree": 0}, "mean_difference": -0.603, "mean_absolute_difference_as_percent_of_the_mean_size": 16.7, "mean_absolute_difference_in_changes_between_members_as_percent_of_their_mean_size": 7.8}, "optB88-vdW against rev-vdW-DF2": {"on_each_member's_sign": {"agree": 6, "disagree": 0}, "on_each_pair's_order": {"agree": 15, "disagree": 0}, "mean_difference": 0.233, "mean_absolute_difference_as_percent_of_the_mean_size": 6.5, "mean_absolute_difference_in_changes_between_members_as_percent_of_their_mean_size": 6.7}, "RPBE against rev-vdW-DF2": {"on_each_member's_sign": {"agree": 4, "disagree": 2}, "on_each_pair's_order": {"agree": 15, "disagree": 0}, "mean_difference": 3.25, "mean_absolute_difference_as_percent_of_the_mean_size": 90.1, "mean_absolute_difference_in_changes_between_members_as_percent_of_their_mean_size": 10.1}}}]}